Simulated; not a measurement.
{"formula": "YbRuGe", "space_group": "P4/nmm", "property": "relaxed structure and formation energy", "method": {"name": "r²SCAN", "program": "our DFT code", "known_error": "On alloys and other crystals with few anions or none in our tests, it missed measured formation enthalpies by 0.05 eV per atom and volumes by 1.5% on average. Its competing phases and elements may have used any of our builds. Put on one zero, their energies agreed within 0.13 meV per atom in nine of ten, but about one magnetic run in fifty ended in another state."}, "notes": ["A learned potential took the relaxation's first steps, and DFT finished it. No distortion of lower symmetry was looked for, except any that an order of spins or orbitals brings, so the crystal may be unstable against one.", "The hull is built from a list of measured and predicted phases of these elements, in the same method. Most of those were relaxed by a learned potential and then loosely by DFT, which in a few left the potential's cell as it was.", "In our tests the cohesive energies of 22 transition metals missed by 0.4 eV per atom on average, and a compound carries its elements' errors in proportion.", "The states at the Fermi level are averaged over about 0.1 eV.", "The formation energy is relative to fcc Yb, hcp Ru and diamond Ge.", "r²SCAN binds trivalent Yb too weakly, by about 0.6 eV for each Yb atom beyond its usual error, and divalent YbCl₂ by 0.4, in our tests against measurement. It also puts Yb's filled 4f levels too high, which narrows the gap of a compound of divalent Yb or closes it."], "caution": "Some of these results are doubtful; see the notes after them.", "values": {"formation_energy_eV_per_atom": -0.665, "energy_above_hull_meV_per_atom": 0, "cohesive_energy_eV_per_atom": 4.73, "band_gap_eV": 0.0, "states_at_fermi_level_per_eV_per_atom": 1.19, "unenhanced_sommerfeld_coefficient_mJ_per_K2_per_mol_of_atoms": 2.8, "density_g_per_cm3": 9.7, "volume_Å3_per_atom": 19.8, "magnetic_order": "ferromagnetic", "kind_of_order_is_decided_in_this_method": false, "net_moment_μB_per_formula_unit": 0.2, "formation_energy_with_spin_orbit_eV_per_atom": -0.682, "band_gap_with_spin_orbit_eV": 0.0, "states_at_fermi_level_with_spin_orbit_per_eV_per_atom": null, "dimensions_of_bonding": 3, "is_polar": false, "nearest_neighbours_Å": {"Ru–Ge": 2.5, "Yb–Ru": 2.94}, "neighbours": {"Yb": "4 Ru at 2.94 Å and 5 Ge (4 at 3.12 and 1 at 3.14 Å) [1 more Ge at 3.30 Å]", "Ru": "4 Ge at 2.50 Å, 4 Yb at 2.94 Å and 4 Ru at 3.04 Å", "Ge": "4 Ru at 2.50 Å and 5 Yb (4 at 3.12 and 1 at 3.14 Å) [1 more Yb at 3.30 Å]"}, "shortest_distances_of_other_pairs_Å": {"Yb–Yb": 3.88, "Ge–Ge": 3.98}, "lowest_mixture_of_other_formulas": [{"formula": "Yb3Ru2Ge3", "space_group": "Cmcm", "share_of_atoms": 0.889, "formation_energy_eV_per_atom": -0.69, "structure_is_by_analogy": true}, {"formula": "Ru", "share_of_atoms": 0.111}], "energy_above_that_mixture_meV_per_atom": -51}, "structure": {"origin_choice": 2, "cell": {"a": 4.295, "c": 6.44}, "sites": [["Yb", "2c", 0.25, 0.25, 0.3125], ["Ru", "2a", 0.75, 0.25, 0], ["Ge", "2c", 0.25, 0.25, 0.8006]], "relaxed_in": "r²SCAN", "before_relaxation": {"source": "a calculated one from the Alexandria database", "space_group": "P4/nmm", "origin_choice": 2, "cell": {"a": 4.322, "c": 6.504}, "sites": [["Yb", "2c", 0.25, 0.25, 0.3065], ["Ru", "2a", 0.75, 0.25, 0], ["Ge", "2c", 0.25, 0.25, 0.8051]]}}, "notes_on_the_results": {"notes": ["The values with spin–orbit coupling rest on a further run, with no atom moved and the spins started along c. All the others leave it out. In our tests on six compounds, our DFT code and VASP differed by 0.01 eV per atom on average in the coupling's effect on the formation energy. The states vary steeply with energy near the Fermi level, so their average can be far from the density at that level itself.", "Learned potentials relaxed some other structures of this formula and put them higher, and DFT didn't calculate them, so one may still be lower. The nearest are in space groups Pnma and C2/m, and are estimated to lie about 35 and 110 meV per atom higher.", "The relaxed crystal is itself among the listed phases, one built by analogy with a form of SmRuGe.", "The magnetic order is undecided, since the lowest states are too close to rank with confidence. DFT often gives a metal weak moments that the real one lacks, so this one's may not be real.", "Spin–orbit coupling takes its largest spin moment from 0.22 to 0.14 μB."]}, "run_times": {"relaxation_and_ground_state": ["The learned potential PET-MAD, first guess at the structure, which DFT may not use (6 atoms): 22 s on 4 vCPUs (Intel Xeon).", "Our DFT code, r²SCAN single point, 11 runs: from 13 s (6 atoms, 256 k-points, light settings) to 58 s (6 atoms, 768 k-points, spin-polarised) on 4 vCPUs (Intel Xeon), summing to 6.5 min.", "Our DFT code, r²SCAN single point, 3 runs (12 atoms, spin-polarised): from 6 s (384 k-points) to 7 s (128 k-points, light settings) on 16 vCPUs (AMD EPYC), summing to 20 s.", "Our DFT code, r²SCAN relaxation, 2 runs (6 atoms, spin-polarised): 6 s (294 k-points, 6 steps) and 8 s (288 k-points, 2 steps) on 16 vCPUs.", "Our DFT code, r²SCAN single point with band energies (6 atoms, 768 k-points, bands at 186 k-points, spin-polarised): 19 s on 16 vCPUs (Intel Xeon).", "Our DFT code, r²SCAN single point with density of states (6 atoms, 245 k-points, 1,960-point k-mesh for the density of states, spin-polarised): 14 s on 16 vCPUs (Intel Xeon).", "Our DFT code, r²SCAN+SOC single point with density of states (6 atoms, 245 k-points, 1,960-point k-mesh for the density of states): 35 s on 16 vCPUs (Intel Xeon).", "Together these used 54 vCPU-minutes."]}}